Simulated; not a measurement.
{"formula": "Ti2AlC", "space_group": "P6_3/mmc", "property": "a calculation that gave no result", "of": {"calculation": "a core-hole calculation", "settings": {"element": "Ti", "functional": "hse06"}}, "method": {"name": "a core-hole calculation in HSE06, for the crystal as relaxed in r²SCAN", "program": "dft"}, "structure": {"cell": {"a": 3.055, "c": 13.717}, "sites": [["Ti", "4f", "1/3", "2/3", 0.5834], ["Al", "2c", "1/3", "2/3", 0.25], ["C", "2a", 0, 0, 0]], "relaxed_in": "r²SCAN", "starting_structure": "a calculated one from the Materials Project"}, "ground_state": {"method": "r²SCAN", "program": "dft", "energy_above_hull_meV_per_atom": 0, "magnetic_order": "none"}, "notes_on_the_results": {"notes": ["The DFT code gave no binding energy, since with the hole the supercell's moments or occupations changed by more than it allows for a hole."]}, "run_times": {"this_calculation": ["HSE06 single point (8 atoms, 432 k-points): 61 s on 16 vCPUs (AMD EPYC).", "HSE06 ΔSCF core-level binding energy from a ground state and a spin-polarised core-hole run, with its final state rejected (72 atoms, 48 k-points): 87 min on 32 vCPUs (Intel Xeon).", "Together these used 46 vCPU-hours."]}}